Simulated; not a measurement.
{"material": "Pmmn Cu₃Sn(100) on I4/mmm TiAl₃(101)", "family": "joints between two conductors", "design": {"substrate": "TiAl3", "film": "Cu3Sn", "fit": 1}, "method": "One abrupt interface between two stoichiometric slabs in vacuum, at 0 K, with the film strained to the substrate. Indices are on the axes of each space group's standard setting. Each crystal was relaxed beforehand in r²SCAN+rVV10 in VASP. The learned potential PET-MAD ranked its faces and endings, and with D3 chose the arrangement, and but for magnetic metals and some other magnets set the film's thinning and inner displacements and each slab's far face, which DFT holds as they are. r²SCAN+rVV10 in our DFT code (PAW, 480 eV, dipole correction) relaxed up to 6 Å on each side of the interface, and the same atoms of each slab alone, for up to three pairs of endings. The values are those of the pair with the highest work of separation less the cost of its two cuts, which is the potential's less what the bare slabs gain in DFT.", "check_against_measurements": {"summary": "The works were compared with published values for 30 pairs. The 6 pairs of solid elements, whose values rest on estimated surface energies, were 0.27 J/m² off (root mean square), but the 24 of a metal on a carbide, nitride or boride, mostly measured as liquid drops and then raised by 28% (the median by which the solid metals' calculated surface energies exceed their liquids' measured surface tensions), were 1.3 J/m² too high on average, and their differences hardly beat predicting none (1.15 against 1.26 J/m²). The work functions of 41 faces, nearly all of elements, were 0.31 eV off, and 0.11 eV too low on average. Works between other compounds, and the distance, are unchecked. About a fifth of the library was added after this comparison: most of its magnets, ordered alloys and semimetals, every crystal of over 24 atoms, and those with Pr, Nd or a noble gas.", "properties": {"work of separation": {"bar": "missed, with an error in a change of 1.18 J/m², against a bar of 0.45 and 1.44 for predicting no change", "least_change_taken_as_resolved": "1.45 J/m²"}, "contact potential": {"bar": "missed, with an error in a change of 0.41 eV, against a bar of 0.30 and 0.82 for predicting no change", "least_change_taken_as_resolved": "0.45 eV"}}}, "warnings": ["Nothing tests how far the two crystals would react in time, or whether this interface could be grown. Other faces, endings or oxygen contents can give very different values."], "caution": "Some of these results are doubtful; see the notes after them.", "substrate": {"formula": "TiAl3", "space_group": "I4/mmm", "lattice_lengths_A": [3.816, 3.816, 8.548], "face": "(101)", "cells_in_the_ending": 1, "outer_planes_before_relaxing": "Al, Ti at 0.9 Å, Al at 1.7 Å, Al at 2.6 Å", "on_the_relaxed_bare_face": "each element's outermost atom lies at a depth of 0.0 Å for Al and 0.8 Å for Ti", "bare_work_function_eV": 4.47}, "film": {"formula": "Cu3Sn", "space_group": "Pmmn", "lattice_lengths_A": [4.282, 5.459, 4.757], "face": "(100)", "cells_in_the_ending": 1, "outer_planes_before_relaxing": "Cu₃Sn, Cu₃Sn at 2.1 Å", "on_the_relaxed_bare_face": "each element's outermost atom lies at a depth of 0.0 Å for Sn and 0.3 Å for Cu", "note": "The lattice lengths are the unstrained crystal's, and the bare levels the strained film's.", "bare_work_function_eV": 4.71}, "fit": "2 cells of Cu₃Sn(100) on 3 of TiAl₃(101), with [01-1] along [1-3-1], in 53.6 Å² and 96 atoms; the film is strained by +4.8% and −1.6% in the plane and −1.1% along its normal", "values": {"work_of_separation_J_per_m2": 2.92, "shortest_distance_across_A": 2.42, "contact_potential_eV": 0.24}, "standard_errors": {}, "definitions": {"work_of_separation_J_per_m2": "The energy to part the interface into two relaxed slabs, with the film still strained.", "shortest_distance_across_A": "The shortest distance between an atom of the substrate and one of the film.", "contact_potential_eV": "The film's work function less the substrate's, on the bare faces that join."}, "search": ["the learned potential PET-MAD, with D3's dispersion, relaxed 32 placings of 2 pairs of endings, and has a work of separation of 3.04 J/m² for this one", "TiAl₃ ends, before relaxing and in one cell of its face, in Al, Ti at 0.9 Å, Al at 1.7 Å, Al at 2.6 Å", "Cu₃Sn ends, before relaxing and in one cell of its face, in Cu₃Sn, Cu₃Sn at 2.1 Å"], "other_endings": ["in the same DFT with TiAl₃ ending in Al, Al at 0.9 Å, Ti at 1.7 Å, Al at 2.6 Å, which ranks 0.59 J/m² behind: contact potential +0.65 eV and work of separation 2.33 J/m², with a bare work function of 4.06 eV for TiAl₃ and Cu–Al nearest across (its joined cell's furthest atom, of Cu, moved 1.51 Å; less sure, for a rearranged joined cell)"], "bonding": "shortest distance across 2.42 Å (Cu–Al, the film's atom first); contacts within 1.17 times their covalent radii and 0.7 Å of both atoms' shortest: Cu–Al 18.7 per nm² at 2.42–2.55 Å, Sn–Al 5.6 per nm² at 2.62–3.00 Å, Sn–Ti 5.6 per nm² at 2.76–3.20 Å, Cu–Ti 13.1 per nm² at 2.77–3.11 Å", "structure": {"cell_A": [[5.723, 4.681, 0.0], [-5.723, 4.681, 0.0], [0.0, 0.0, 40.32]], "symbols": "Al Al Ti Al Al Al Ti Al Al Al Ti Al Al Al Ti Al Al Al Ti Al Al Al Ti Al Al Al Ti Al Al Al Ti Al Al Al Ti Al Al Al Ti Al Al Al Ti Al Al Al Ti Al Cu Cu Cu Sn Cu Cu Cu Sn Cu Cu Cu Sn Cu Cu Cu Sn Cu Cu Cu Sn Cu Cu Cu Sn Cu Cu Cu Sn Cu Cu Cu Sn Cu Cu Cu Sn Cu Cu Cu Sn Cu Cu Cu Sn Cu Cu Cu Sn", "substrate_atoms": 48, "positions_from_the_learned_potential_A": [[-0.0, 8.22, 7.44], [1.9, 6.54, 8.19], [-0.0, 4.69, 9.02], [-0.0, 7.41, 9.95], [1.91, 5.46, 10.79], [-3.82, 3.52, 11.65], [-0.0, 6.25, 12.52], [-0.0, 8.98, 13.39], [1.91, 7.03, 14.26], [0.0, 5.08, 15.12], [-0.0, 7.8, 15.97], [1.93, 5.84, 16.85], [-3.84, 3.91, 17.71], [0.07, 6.58, 18.55], [-1.91, 4.69, 19.39], [1.95, 7.5, 20.2], [1.9, 3.54, 7.44], [-1.91, 6.54, 8.19], [-3.82, 4.69, 9.02], [1.91, 2.73, 9.95], [-1.91, 5.46, 10.79], [3.81, 3.52, 11.65], [1.91, 1.57, 12.52], [1.91, 4.3, 13.39], [-1.91, 7.03, 14.26], [-3.82, 5.08, 15.12], [1.92, 3.13, 15.98], [-1.91, 5.86, 16.87], [3.83, 3.93, 17.7], [1.84, 1.91, 18.55], [5.67, 4.65, 19.57], [-1.9, 7.25, 20.02], [-1.91, 3.54, 7.44], [-0.0, 1.86, 8.19], [3.81, 4.69, 9.02], [-1.91, 2.73, 9.95], [-0.0, 0.78, 10.79], [-0.0, 3.52, 11.65], [-1.91, 1.57, 12.52], [-1.91, 4.3, 13.39], [-0.0, 2.35, 14.26], [3.82, 5.08, 15.1], [-1.91, 3.13, 15.99], [-0.02, 1.16, 16.85], [0.03, 3.92, 17.71], [-1.9, 1.95, 18.59], [1.98, 4.65, 19.55], [-0.03, 2.84, 20.2], [-1.84, 6.74, 32.48], [-0.27, 4.67, 32.55], [2.32, 4.67, 32.55], [1.02, 7.0, 32.88], [1.02, 3.94, 30.48], [-0.31, 6.23, 30.51], [2.36, 6.23, 30.51], [-1.84, 3.94, 30.56], [-1.84, 6.86, 28.46], [-0.39, 4.7, 28.42], [2.44, 4.7, 28.42], [1.02, 7.01, 28.36], [1.02, 4.04, 26.31], [-0.47, 6.18, 26.3], [2.47, 6.21, 26.29], [-1.84, 3.85, 26.35], [-1.83, 6.86, 24.17], [-0.38, 4.65, 24.24], [2.4, 4.68, 24.27], [0.93, 6.97, 24.17], [1.07, 3.97, 22.12], [0.1, 6.1, 21.1], [2.42, 6.18, 22.18], [-1.86, 4.13, 22.13], [-1.84, 2.06, 32.48], [5.45, 4.67, 32.55], [-3.4, 4.67, 32.55], [1.02, 2.32, 32.88], [-4.7, 3.94, 30.48], [-0.31, 1.55, 30.51], [-3.36, 6.23, 30.51], [3.88, 3.94, 30.56], [-1.84, 2.18, 28.46], [5.33, 4.7, 28.42], [-3.28, 4.7, 28.42], [1.02, 2.33, 28.36], [-4.7, 4.05, 26.32], [-0.44, 1.53, 26.29], [-3.2, 6.18, 26.3], [3.88, 3.88, 26.35], [-1.86, 2.22, 24.18], [5.36, 4.69, 24.28], [-3.29, 4.65, 24.26], [1.11, 2.28, 24.17], [-4.73, 4.02, 22.14], [-0.42, 1.54, 22.2], [-3.89, 6.14, 21.07], [3.9, 4.05, 22.15]], "relaxed_positions_A": [[-0.0, 8.22, 7.44], [1.9, 6.54, 8.19], [-0.0, 4.69, 9.02], [-0.0, 7.41, 9.95], [1.91, 5.46, 10.79], [-3.82, 3.52, 11.65], [0.0, 6.25, 12.52], [0.0, 8.98, 13.39], [1.91, 7.03, 14.26], [0.0, 5.08, 15.13], [-0.0, 7.81, 16.0], [1.93, 5.84, 16.87], [-3.85, 3.92, 17.75], [0.06, 6.59, 18.58], [-1.91, 4.67, 19.44], [1.96, 7.49, 20.24], [1.9, 3.54, 7.44], [-1.91, 6.54, 8.19], [-3.82, 4.69, 9.02], [1.91, 2.73, 9.95], [-1.91, 5.46, 10.79], [3.81, 3.52, 11.65], [1.91, 1.57, 12.52], [1.91, 4.3, 13.39], [-1.91, 7.03, 14.26], [-3.82, 5.08, 15.13], [1.92, 3.13, 16.0], [-1.9, 5.85, 16.89], [3.82, 3.91, 17.75], [1.86, 1.91, 18.58], [5.65, 4.64, 19.63], [-1.9, 7.24, 20.13], [-1.91, 3.54, 7.44], [-0.0, 1.86, 8.19], [3.81, 4.69, 9.02], [-1.91, 2.73, 9.95], [-0.0, 0.78, 10.79], [-0.0, 3.52, 11.65], [-1.91, 1.57, 12.52], [-1.91, 4.3, 13.39], [0.0, 2.35, 14.26], [3.82, 5.07, 15.12], [-1.9, 3.13, 16.02], [-0.02, 1.16, 16.87], [0.04, 3.92, 17.75], [-1.9, 1.95, 18.61], [2.0, 4.64, 19.62], [-0.04, 2.82, 20.24], [-1.86, 6.79, 32.6], [-0.29, 4.73, 32.67], [2.3, 4.72, 32.67], [1.0, 7.05, 33.0], [1.0, 3.99, 30.6], [-0.33, 6.29, 30.63], [2.34, 6.28, 30.63], [-1.86, 3.99, 30.68], [-1.86, 6.91, 28.58], [-0.41, 4.75, 28.54], [2.42, 4.75, 28.54], [1.0, 7.06, 28.48], [0.98, 4.12, 26.43], [-0.51, 6.2, 26.41], [2.5, 6.23, 26.41], [-1.86, 3.87, 26.41], [-1.86, 6.93, 24.28], [-0.41, 4.75, 24.27], [2.35, 4.76, 24.34], [0.92, 7.08, 24.32], [1.06, 3.96, 22.16], [0.1, 6.05, 21.06], [2.28, 6.23, 22.28], [-1.88, 4.15, 22.15], [-1.86, 2.11, 32.6], [5.43, 4.73, 32.67], [-3.42, 4.72, 32.67], [1.0, 2.37, 33.0], [-4.72, 3.99, 30.6], [-0.33, 1.61, 30.63], [-3.38, 6.28, 30.63], [3.86, 3.99, 30.68], [-1.86, 2.23, 28.58], [5.31, 4.75, 28.54], [-3.3, 4.75, 28.54], [1.0, 2.38, 28.48], [-4.7, 4.12, 26.43], [-0.49, 1.55, 26.41], [-3.2, 6.2, 26.42], [3.87, 3.9, 26.43], [-1.87, 2.23, 24.22], [5.37, 4.76, 24.34], [-3.31, 4.75, 24.28], [1.08, 2.4, 24.32], [-4.78, 3.99, 22.17], [-0.31, 1.57, 22.29], [-3.89, 6.08, 21.05], [3.86, 4.19, 22.18]], "largest_force_eV_per_A": 0.036}, "notes_on_the_results": {"warnings": ["The joined cell has rearranged, moving an atom of Cu in Cu₃Sn by 1.3 Å, and another search could end elsewhere.", "The crystals have begun to react or mix, and the values include that. These atoms have lost at least half of their shortest bonds to their own crystal, and are bonded to the other: 2 Cu of Cu₃Sn (from Cu to Al)."]}, "run_times": ["structure search with the learned potential PET-MAD and D3 (96 atoms): 180 s on 16 vCPUs (AMD EPYC).", "r²SCAN+rVV10 relaxation of a slab in our DFT code, 5 runs (48 to 96 atoms): 26 to 212 s each on 16 vCPUs (AMD EPYC, Intel Xeon).", "r²SCAN+rVV10 single point of a slab in our DFT code, 5 runs (48 to 96 atoms): 22 to 570 s each on 16 vCPUs (AMD EPYC, Intel Xeon)."]}